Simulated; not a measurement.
{"formula": "Pd9Al2Sn", "space_group": "P4/mmm", "property": "optical response and colour of a metal", "method": {"name": "r²SCAN", "program": "dft", "known_error": "In our tests on 21 metals, its reflectance near 633 nm missed the measured one by 4 percentage points in the median, but by 19 to 28 in copper, TiN and AuAl₂, and in an earlier test by 38 in VN."}, "notes": ["The spectrum is that of independent particles, without local fields or spin–orbit coupling. The free electrons' damping isn't calculated, but taken as 0.1 eV. The transitions between bands are smeared by 0.1 eV, and their lifetimes, which would smooth peaks and dips, are left out.", "A reflectance is a flat surface's at normal incidence, and the colour is that of its mirror reflection in daylight. They and ε are means over polarisations. The film is free-standing and has that mean ε, and the sunlight is AM1.5G. The sphere is far smaller than the wavelength, and a value for a range is a mean over photon energy.", "The lowest plasmon is taken as the first energy at which ε₁ rises through zero with an ε₂ under 2, or under 5 if that zero is sharp."], "structure": {"cell": {"a": 3.927, "c": 11.688}, "sites": [["Pd", "1a", 0, 0, 0], ["Pd", "2e", 0, 0.5, 0.5], ["Pd", "2g", 0, 0, 0.3377], ["Pd", "4i", 0, 0.5, 0.1759], ["Al", "2h", 0.5, 0.5, 0.3382], ["Sn", "1c", 0.5, 0.5, 0]], "relaxed_in": "r²SCAN", "starting_structure": "a calculated one from the Alexandria database"}, "values": {"unscreened_plasma_energy_of_free_electrons_eV": 4.23, "least_unscreened_plasma_energy_over_polarisations_eV": 4.03, "polarisation_of_plasmon_and_onset": "none, as they are those of the mean ε", "lowest_plasmon_eV": null, "interband_onset_eV": null, "reflectance_percent": {"450 nm": 62, "550 nm": 65, "633 nm": 63, "650 nm": 63}, "permittivity_at_633_nm": {"ε1": -4.0, "ε2": 32}, "interband_ε2": {"0.5 eV": 55, "0.75 eV": 27, "1 eV": 26, "1.25 eV": 28, "1.5 eV": 36, "2 eV": 32, "3 eV": 13, "5 eV": 5.7}, "plasmonic_quality_−ε1/ε2_at_633_nm": 0.12, "colour_CIELAB": {"L*": 84, "a*": -1, "b*": 2, "C*": 2}, "sunlight_absorbed_by_an_opaque_piece_percent": 38, "daylight_through_a_10_nm_film_percent": 16, "width_of_hyperbolic_range_eV": 0.0, "absorption_of_a_small_sphere_in_water_um2_per_um3": {"400 to 700 nm": 13, "700 to 1350 nm": 4.0}, "mean_interband_ε2_from_800_to_2500_nm": 31}, "ground_state": {"method": "r²SCAN", "program": "dft", "energy_above_hull_meV_per_atom": 40, "magnetic_order": "none"}, "notes_on_the_results": {"notes": ["The free electrons' plasma energy is 4.23 eV (4.3 across c and 4.0 along c). The mean ε₁ first rises through zero at 0.96 eV, but with an ε₂ of 28 that is too damped to count as a plasmon. The mean ε has no plasmon up to 24 eV.", "Up to 8 eV, the mean ε₂ of the transitions between bands has a local peak of 37 at 1.6 eV. It is already over 1 at 0.3 eV, the lowest energy that is looked at, so no onset is given.", "The absorption of a small sphere of it in water has no strong, clear peak between 0.5 and 5 eV, but rises to 84 μm² per μm³ by 5 eV. The sphere's plasmon needs ε₁ near −3.5 and a small ε₂.", "From 0.92 eV to 1.02 eV, ε₁ is negative for one polarisation and positive for another, and that is the widest of several such stretches. But to count as hyperbolic it has to be larger in size than ε₂ in both, and no such range is 0.05 eV wide. Within that stretch it comes nearest at 0.99 eV, where ε is 3.2 + 29i across c and −2.5 + 24i along c."]}, "run_times": {"this_property": ["r²SCAN single point with independent-particle optics (12 atoms, 324 k-points, 162-point k-mesh for the optics, 194 bands, k·p interpolation between the k-points): 2.8 min on 4 vCPUs (AMD EPYC)."]}}